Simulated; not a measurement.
{"formula": "Sr2Ag3Ga2", "space_group": "Cmcm", "property": "electric field gradients and quadrupole couplings", "method": {"name": "r²SCAN", "program": "dft", "known_error": "In our tests on 74 crystals, 83 quadrupole couplings of various elements lay typically 10% from the measured ones, and within 25% four times in five, though small ones can be far off."}, "notes": ["The gradients are for atoms at rest. Vzz is the tensor's principal value of largest size. A coupling is the size of eQVzz/h, for the isotope's tabulated quadrupole moment Q (Stone, IAEA, INDC(NDS)-0833, 2021). A site's number counts its element's sites in the structure's order."], "caution": "Some of these results are doubtful; see the notes after them.", "structure": {"cell": {"a": 4.535, "b": 20.033, "c": 7.439}, "sites": [["Sr", "4c", 0, 0.0583, 0.25], ["Sr", "4c", 0, 0.8399, 0.25], ["Ag", "4c", 0, 0.2226, 0.25], ["Ag", "8f", 0, 0.4362, 0.0646], ["Ga", "8f", 0, 0.3106, 0.5688]], "relaxed_in": "r²SCAN", "starting_structure": "a calculated one from the Alexandria database"}, "values": {"sites": {"Sr1": {"Vzz_1e21_V_per_m2": 1.12, "asymmetry": 0.73, "isotope": "87Sr", "quadrupole_coupling_size_MHz": 8.27, "highest_NQR_line_MHz": 1.32}, "Sr2": {"Vzz_1e21_V_per_m2": 2.34, "asymmetry": 0.9, "isotope": "87Sr", "quadrupole_coupling_size_MHz": 17.3, "highest_NQR_line_MHz": 2.68}, "Ag1": {"Vzz_1e21_V_per_m2": 9.34, "asymmetry": 0.72}, "Ag2": {"Vzz_1e21_V_per_m2": -10.9, "asymmetry": 0.92}, "Ga": {"Vzz_1e21_V_per_m2": 4.65, "asymmetry": 0.9, "Vzz_axis": "at 59° to its shortest bond (to Ga)", "isotope": "69Ga", "quadrupole_coupling_size_MHz": 19.2, "highest_NQR_line_MHz": 10.8}}}, "ground_state": {"method": "r²SCAN", "program": "dft", "energy_above_hull_meV_per_atom": 77, "magnetic_order": "none"}, "notes_on_the_results": {"notes": ["By Löwdin's projections, Ga's p orbital along the axis of Vzz holds 0.72 electrons, and the two across it 0.83 each on average. These counts move charge from anions to cations, so they compare only between sites with like neighbours, and to about 0.03 electron. In our tests an imbalance of under 0.2 electron followed the gradient poorly.", "At Sr1, Sr2, Ag1 and Ag2, a coarser mesh of k-points may change the gradient by up to a quarter, or by 0.04 × 10²¹ V/m² where it is small.", "Where the asymmetry is near 1, Vzz's sign and axis say little."]}, "run_times": {"this_property": ["r²SCAN single point with electric field gradients, 2 runs (14 atoms): 10 s (288 k-points) and 35 s (756 k-points) on 16 vCPUs (AMD EPYC).", "r²SCAN single point (14 atoms, 288 k-points): 26 s on 16 vCPUs (AMD EPYC).", "Together these used 19 vCPU-minutes."]}}